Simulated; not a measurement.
{"material": "amorphous SiO₂/largely crystalline HfO₂ with an oxide layer of 50% Ge and 50% In", "family": "dipole layers between amorphous silica and largely crystalline hafnia", "design": {"dopant": "In", "codopant": "Ge", "share": 50}, "added_cations_1e14_per_cm2": {"Ge": 3.63, "In": 3.63}, "method": "Learned potentials made this structure. NEP89 quenched the two films, and PET-MAD relaxed them, and then, with every mass set to 25 u, melted the middle of the stack at 5000 K, held it at 3200 K for 4.5 ps, cooled it to 1400 K in 9 ps and then to 100 K, and relaxed it. r²SCAN at 500 eV (PAW, Γ point, dipole correction) then relaxed it for up to 12 steps, towards 0.12 eV/Å. Atoms tagged 0 stayed where the potentials put them, and those tagged 2 moved as one body. The undoped stacks' and crystalline oxides' values were calculated beforehand in the DFT code, with the same PAW files. A threshold shift is the vacuum step of a blank, which is the same stack with a layer of HfO₂, less this stack's.", "check_against_measurements": "This method missed its check: for six elements, differences between mean shifts were 0.32 V off, where 0.25 was allowed and predicting no change gives 0.44. That supports a large change's direction, and not its size. The other quantities are unchecked. No measured shift was compared for Ge. No measured shift was compared for In.", "limits": "There is no silicon channel, gate metal or fixed charge, and the layer was put at the interface by hand. The potentials have no explicit long-range electrostatics. PET-MAD's energies favour large dipoles more than r²SCAN's do, so it probably exaggerates differences between layers. The slab's free faces can set its gap. The melt's height is fixed by an assumed volume for each oxide, which the added thickness mostly repeats.", "note": "This is one small glass. Its step scatters from glass to glass by 0.6 to 1.2 V, depending on the layer, so only the mean of many is a prediction. A state's shares are as the DFT code divides it among the atoms, and another division would give other shares.", "zero_of_the_shifts": "The blank only adds HfO₂ to HfO₂, which should shift nothing, yet its vacuum step lies 0.26 ± 0.05 V from that of the stack with no layer, for an unknown cause. So the zero of these shifts is unsure by about that much, and those from the blank were mostly more negative than the measured ones. This layer's mean shift is negative from the blank and positive from the stack with no layer, so the calculation doesn't show which way it moves a threshold.", "threshold_shift_of_all_cells_V": {"mean": -0.031, "standard_error": 0.067, "cells": 126, "mean_from_the_stack_with_no_layer": 0.234}, "r2SCAN": {"vacuum_step_hafnia_less_silica_eV": -1.746, "slab_gap_eV": 3.147, "highest_filled_state_shares": {"O": 0.95, "Si": 0.03, "Hf": 0.0, "In": 0.01, "Ge": 0.0}, "lowest_empty_state_shares": {"O": 0.55, "Si": 0.04, "Hf": 0.06, "In": 0.3, "Ge": 0.05}, "threshold_shift_V": 0.069, "largest_force_left_eV_per_angstrom": 0.112, "dopants": {"Ge": {"effective_coordination_number": 4.29, "oxygen_bond_angstrom": 1.796, "share_of_its_oxygens_on_Si": 0.11, "share_of_its_oxygens_on_Hf": 0.83}, "In": {"effective_coordination_number": 4.23, "oxygen_bond_angstrom": 2.116, "share_of_its_oxygens_on_Si": 0.61, "share_of_its_oxygens_on_Hf": 0.56}}, "Si_O_Si_bridges": 41, "oxygens_on_one_Si": 14, "O_O_bonds": 0}, "structure_from_the_learned_potentials": {"cell_angstrom": [10.5, 10.5, 29.0], "elements": "O O O O Si O O Si Si Si O O Si O O O O Si Si O O O O O Si Si O Si O O O O O Si Si Si O Si Si Si Si O O O O O O Si O O O O O O O O O O Si Si Si O O Si O O Si O O O Si O O O Hf O O Hf O O O Hf O O Hf O Hf Hf O O O O Hf Hf Hf O O O Hf Hf O O O O O O O Hf Hf Hf Hf O O Hf Hf O O O O Hf O O Hf Hf O Hf O Hf O O O Hf O O O O O O Hf O O O O O O In O O O O In O In O Ge Ge O O Ge O O O O Ge In O", "tags": "0100101111100111011011101001101010000000011100100110101000010000011011102121121212222122211211122112222222111111122211111211211212121212222212111111111111111111111111", "positions_angstrom": [[6.782, 2.084, 7.434], [9.609, 6.416, 10.319], [2.41, 1.189, 8.232], [6.141, 0.869, 5.195], [1.094, 9.292, 13.148], [6.708, 7.78, 6.463], [5.992, 7.534, 11.933], [10.339, 0.842, 11.472], [0.247, 5.463, 9.696], [7.4, 8.339, 12.257], [1.899, 2.632, 17.663], [4.824, 8.987, 5.316], [7.979, 6.825, 6.881], [5.342, 2.348, 11.914], [4.652, 6.037, 9.944], [1.564, 6.283, 10.25], [10.348, 5.186, 8.116], [2.406, 0.44, 9.677], [8.315, 7.185, 9.783], [9.706, 1.882, 7.837], [1.244, 0.9, 10.705], [8.276, 7.53, 13.343], [0.986, 5.887, 12.804], [5.014, 4.557, 7.632], [4.803, 2.076, 10.41], [10.426, 5.354, 6.501], [1.465, 5.712, 6.049], [1.969, 6.752, 11.745], [2.18, 9.387, 9.248], [2.702, 5.34, 8.327], [0.247, 4.083, 10.557], [10.083, 3.88, 5.944], [7.534, 2.978, 13.301], [9.359, 0.531, 8.671], [7.016, 2.098, 5.822], [4.957, 0.007, 5.923], [5.346, 5.989, 5.373], [6.513, 0.741, 8.291], [1.21, 9.049, 7.955], [5.143, 7.518, 5.983], [9.977, 2.309, 6.29], [8.107, 8.459, 10.762], [2.169, 10.448, 13.37], [3.434, 6.278, 12.169], [9.336, 6.486, 6.006], [7.905, 10.429, 8.31], [3.726, 0.872, 10.467], [2.366, 6.455, 7.2], [0.948, 1.643, 5.956], [7.115, 9.844, 12.809], [6.066, 1.352, 9.699], [7.331, 5.355, 7.07], [9.509, 10.391, 15.765], [8.602, 1.874, 5.482], [4.192, 3.444, 9.755], [1.222, 7.476, 7.745], [6.362, 3.542, 5.421], [3.753, 7.246, 6.846], [2.174, 0.802, 6.636], [5.835, 6.175, 11.056], [5.979, 4.816, 6.351], [10.334, 9.829, 8.23], [5.356, 10.391, 7.52], [4.13, 4.898, 8.948], [1.809, 9.721, 6.607], [10.192, 10.049, 12.509], [6.032, 3.465, 12.842], [3.577, 0.885, 5.815], [9.272, 0.838, 10.268], [5.952, 4.885, 12.068], [0.348, 10.355, 16.771], [8.545, 7.534, 8.201], [7.572, 5.574, 21.979], [3.417, 10.316, 18.005], [2.32, 6.693, 22.276], [4.341, 2.197, 18.12], [5.632, 4.145, 19.634], [9.322, 1.442, 22.277], [9.215, 9.282, 20.043], [7.57, 8.1, 21.787], [10.295, 4.042, 18.366], [4.07, 4.109, 23.376], [4.062, 2.853, 21.792], [5.82, 8.066, 23.738], [2.32, 1.444, 22.277], [2.412, 5.168, 17.27], [5.822, 6.692, 22.27], [4.069, 9.358, 23.374], [2.323, 5.259, 23.805], [3.956, 1.746, 15.645], [7.052, 2.457, 17.781], [0.567, 8.1, 21.789], [7.414, 8.744, 19.486], [4.117, 7.934, 19.409], [4.227, 0.717, 19.624], [5.824, 5.258, 23.799], [0.568, 2.85, 21.794], [0.555, 8.979, 17.576], [5.762, 2.85, 16.178], [5.821, 1.442, 22.275], [9.321, 2.814, 23.747], [2.318, 8.066, 23.745], [5.82, 0.006, 23.802], [2.322, 0.008, 23.803], [4.07, 0.327, 21.983], [7.57, 2.85, 21.791], [1.967, 3.993, 19.998], [6.139, 5.782, 18.567], [7.325, 2.976, 19.74], [0.711, 4.03, 16.518], [0.361, 8.404, 19.488], [9.562, 2.808, 15.796], [3.944, 5.935, 19.292], [0.57, 9.355, 23.374], [7.571, 9.354, 23.372], [9.321, 0.005, 23.804], [1.705, 3.638, 14.809], [4.756, 7.328, 17.455], [4.973, 4.684, 17.06], [8.361, 1.067, 17.168], [10.14, 6.576, 19.493], [7.571, 0.325, 21.985], [0.552, 3.852, 12.469], [3.49, 4.065, 18.884], [9.32, 8.063, 23.742], [0.649, 2.557, 19.546], [9.96, 5.754, 16.509], [7.572, 4.108, 23.372], [7.833, 7.126, 18.226], [9.32, 5.257, 23.801], [5.364, 9.508, 19.697], [0.571, 4.106, 23.378], [2.308, 1.296, 20.136], [5.82, 2.817, 23.743], [2.28, 8.16, 19.911], [0.571, 0.323, 21.984], [0.573, 5.572, 21.985], [2.319, 2.817, 23.749], [9.323, 6.691, 22.272], [4.062, 8.102, 21.789], [9.204, 2.057, 20.079], [4.07, 5.576, 21.984], [0.589, 8.434, 14.418], [7.929, 4.78, 18.877], [1.623, 8.315, 11.964], [3.381, 4.864, 13.635], [5.998, 7.09, 20.09], [10.141, 2.037, 12.56], [7.511, 10.107, 18.055], [7.163, 1.352, 15.466], [9.957, 6.758, 14.143], [7.103, 6.146, 10.028], [8.372, 0.256, 14.028], [9.575, 4.687, 13.852], [3.814, 6.064, 16.614], [9.292, 5.722, 18.208], [3.592, 6.383, 14.976], [2.471, 3.234, 12.484], [2.979, 1.249, 17.065], [5.065, 3.577, 14.176], [1.648, 0.513, 16.034], [10.316, 0.961, 17.899], [5.964, 1.537, 20.211], [8.434, 3.661, 14.723], [2.559, 1.772, 14.041], [7.161, 4.271, 15.707]]}, "structure_after_r2SCAN": {"cell_angstrom": [10.5, 10.5, 29.0], "elements": "O O O O Si O O Si Si Si O O Si O O O O Si Si O O O O O Si Si O Si O O O O O Si Si Si O Si Si Si Si O O O O O O Si O O O O O O O O O O Si Si Si O O Si O O Si O O O Si O O O Hf O O Hf O O O Hf O O Hf O Hf Hf O O O O Hf Hf Hf O O O Hf Hf O O O O O O O Hf Hf Hf Hf O O Hf Hf O O O O Hf O O Hf Hf O Hf O Hf O O O Hf O O O O O O Hf O O O O O O In O O O O In O In O Ge Ge O O Ge O O O O Ge In O", "tags": "0100101111100111011011101001101010000000011100100110101000010000011011102121121212222122211211122112222222111111122211111211211212121212222212111111111111111111111111", "positions_angstrom": [[6.782, 2.084, 7.434], [9.604, 6.539, 10.32], [2.41, 1.189, 8.232], [6.141, 0.869, 5.195], [1.065, 9.216, 13.044], [6.708, 7.78, 6.463], [5.885, 7.673, 11.837], [10.291, 0.771, 11.433], [0.125, 5.449, 9.711], [7.294, 8.498, 12.181], [1.485, 2.803, 17.53], [4.824, 8.987, 5.316], [7.979, 6.825, 6.881], [5.296, 2.396, 11.868], [4.65, 6.078, 9.892], [1.506, 6.144, 10.234], [10.348, 5.186, 8.116], [2.367, 0.461, 9.683], [8.289, 7.268, 9.784], [9.706, 1.882, 7.837], [1.191, 0.985, 10.674], [8.1, 7.602, 13.244], [0.872, 5.838, 12.781], [5.014, 4.557, 7.632], [4.766, 2.074, 10.376], [10.426, 5.354, 6.501], [1.465, 5.712, 6.049], [1.911, 6.639, 11.712], [2.148, 9.403, 9.269], [2.702, 5.34, 8.327], [-0.056, 4.095, 10.61], [10.083, 3.88, 5.944], [7.383, 3.07, 13.302], [9.359, 0.531, 8.671], [7.016, 2.098, 5.822], [4.957, 0.007, 5.923], [5.346, 5.989, 5.373], [6.513, 0.741, 8.291], [1.21, 9.049, 7.955], [5.143, 7.518, 5.983], [9.977, 2.309, 6.29], [8.031, 8.576, 10.696], [2.151, 10.361, 13.293], [3.369, 6.109, 12.084], [9.336, 6.486, 6.006], [7.905, 10.429, 8.31], [3.687, 0.882, 10.478], [2.366, 6.455, 7.2], [0.948, 1.643, 5.956], [7.056, 10.016, 12.697], [6.036, 1.35, 9.691], [7.331, 5.355, 7.07], [9.139, 10.604, 15.53], [8.602, 1.874, 5.482], [4.159, 3.449, 9.744], [1.222, 7.476, 7.745], [6.362, 3.542, 5.421], [3.753, 7.246, 6.846], [2.174, 0.802, 6.636], [5.802, 6.272, 11.023], [5.979, 4.816, 6.351], [10.334, 9.829, 8.23], [5.356, 10.391, 7.52], [4.13, 4.898, 8.948], [1.809, 9.721, 6.607], [10.234, 9.91, 12.305], [5.887, 3.565, 12.77], [3.577, 0.885, 5.815], [9.218, 0.864, 10.25], [5.945, 4.98, 12.03], [-0.064, 10.522, 16.57], [8.545, 7.534, 8.201], [7.109, 5.767, 21.793], [2.951, 10.466, 17.874], [1.857, 6.886, 22.09], [3.915, 2.343, 17.996], [5.207, 4.313, 19.456], [8.859, 1.634, 22.091], [8.755, 9.441, 19.844], [7.107, 8.293, 21.601], [9.871, 4.229, 18.206], [3.607, 4.302, 23.19], [3.599, 3.046, 21.607], [5.358, 8.258, 23.553], [1.857, 1.637, 22.091], [1.974, 5.348, 17.116], [5.359, 6.884, 22.085], [3.607, 9.551, 23.188], [1.86, 5.452, 23.62], [3.565, 1.926, 15.538], [6.654, 2.564, 17.645], [0.104, 8.292, 21.604], [6.964, 8.89, 19.286], [3.662, 8.099, 19.195], [3.789, 0.865, 19.489], [5.361, 5.45, 23.613], [0.106, 3.043, 21.609], [0.108, 9.138, 17.382], [5.381, 2.972, 16.06], [5.358, 1.635, 22.09], [8.858, 3.007, 23.561], [1.855, 8.259, 23.559], [5.358, 0.199, 23.616], [1.859, 0.201, 23.617], [3.607, 0.52, 21.798], [7.107, 3.043, 21.606], [1.518, 4.199, 19.829], [5.707, 5.94, 18.374], [6.891, 3.142, 19.568], [0.346, 4.203, 16.392], [-0.087, 8.576, 19.302], [9.161, 2.951, 15.736], [3.521, 6.104, 19.096], [0.107, 9.548, 23.188], [7.108, 9.547, 23.186], [8.858, 0.197, 23.618], [1.25, 3.62, 14.686], [4.315, 7.494, 17.258], [4.526, 4.82, 16.905], [7.947, 1.18, 16.992], [9.678, 6.76, 19.326], [7.108, 0.518, 21.799], [0.26, 3.863, 12.518], [3.074, 4.227, 18.761], [8.857, 8.256, 23.556], [0.209, 2.744, 19.388], [9.55, 5.917, 16.347], [7.109, 4.301, 23.186], [7.396, 7.26, 18.023], [8.857, 5.45, 23.615], [4.921, 9.668, 19.515], [0.108, 4.299, 23.193], [1.853, 1.479, 19.966], [5.357, 3.01, 23.558], [1.823, 8.253, 19.731], [0.108, 0.516, 21.798], [0.11, 5.765, 21.8], [1.856, 3.01, 23.563], [8.86, 6.884, 22.086], [3.599, 8.295, 21.604], [8.759, 2.218, 19.902], [3.607, 5.769, 21.798], [0.521, 8.45, 14.359], [7.501, 4.934, 18.72], [1.663, 8.206, 11.929], [3.098, 4.775, 13.582], [5.549, 7.265, 19.888], [9.926, 1.896, 12.612], [7.064, 10.206, 17.827], [6.728, 1.532, 15.336], [9.749, 6.906, 14.121], [7.098, 6.215, 10.039], [8.083, 0.824, 13.771], [9.297, 4.85, 13.813], [3.392, 6.206, 16.445], [8.852, 5.884, 18.036], [3.161, 6.41, 14.796], [2.171, 3.197, 12.427], [2.571, 1.423, 16.94], [4.871, 3.658, 14.062], [1.259, 0.692, 15.87], [9.908, 1.098, 17.731], [5.512, 1.71, 20.038], [8.111, 3.946, 14.746], [2.152, 1.719, 13.956], [6.781, 4.499, 15.668]]}, "run_times": ["melt and quench of 2 cells with the learned potential PET-MAD, 64 runs (166 atoms): 2,093 to 8,731 s each on 4 vCPUs (AMD EPYC, Intel Xeon).", "r²SCAN relaxation, 128 runs (166 atoms): 123 to 1,197 s each on 16 vCPUs (AMD EPYC, Intel Xeon).", "HSE06 single point, 4 runs (166 atoms): 577 to 977 s each on 16 vCPUs (AMD EPYC, Intel Xeon)."]}